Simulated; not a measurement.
{"formula": "CaRhPd", "space_group": "Imma", "property": "electric field gradients and quadrupole couplings", "method": {"name": "r²SCAN", "program": "our DFT code", "known_error": "In our tests on 74 crystals, none a known magnet or with a U, 83 quadrupole couplings lay typically 10% from the measured ones, but small ones can be far off, and in four salts with nearly degenerate d orbitals Fe's Mössbauer splittings were mostly 1.6 to 3 times too large."}, "notes": ["The gradients are for atoms at rest. Vzz is the tensor's principal value of largest size. A coupling is the size of eQVzz/h, for the isotope's tabulated quadrupole moment Q (Stone, IAEA, INDC(NDS)-0833, 2021).", "The gradient at Pd is what is left of large parts that cancel. In our repeats of gradients over 0.3 × 10²¹ V/m² that passed our other checks, our DFT code's and VASP's sizes differed by over a quarter at 3 of 36 sites of Pd and 12 of 55 of Pt.", "The gradients are those of the magnetic state, whose order, uneven filling of the orbitals or slight distortion can give a site a gradient or an asymmetry that the structure's symmetry forbids. Where it makes a site's atoms differ, the largest is given. An NQR line leaves out the hyperfine field of that order, which would split it."], "caution": "Some of these results are doubtful; see the notes after them.", "values": {"sites": {"Ca": {"Vzz_1e21_V_per_m2": -0.36, "asymmetry": 0.0, "Vzz_axis": "along b", "isotope": "43Ca", "quadrupole_coupling_size_MHz": 0.352, "highest_NQR_line_MHz": 0.075}, "Rh": {"Vzz_1e21_V_per_m2": -4.34, "asymmetry": 0.68}, "Pd": {"Vzz_1e21_V_per_m2": -8.26, "asymmetry": 0.34, "isotope": "105Pd", "quadrupole_coupling_size_MHz": 132, "highest_NQR_line_MHz": 38.7}}}, "structure": {"cell": {"a": 5.263, "b": 5.388, "c": 7.667}, "sites": [["Ca", "4e", 0, 0.25, 0.6218], ["Rh", "4c", 0.25, 0.25, 0.25], ["Pd", "4a", 0, 0, 0]], "relaxed_in": "r²SCAN", "starting_structure": "a calculated one from the Alexandria database"}, "ground_state": {"method": "r²SCAN", "program": "our DFT code", "energy_above_hull_meV_per_atom": 20, "magnetic_order": "ferromagnetic", "kind_of_order_is_decided_in_this_method": false}, "notes_on_the_results": {"notes": ["At Rh and Pd, a coarser mesh of k-points may change the gradient by up to a quarter, or by 0.04 × 10²¹ V/m² where it is small.", "The remaining notes are on the crystal's structure and ground state.", "The magnetic order is undecided, since the lowest states are too close to rank with confidence. DFT often gives a metal weak moments that the real one lacks, so this one's may not be real."]}, "run_times": {"this_property": ["Our DFT code, r²SCAN single point with electric field gradients, 2 runs (6 atoms, spin-polarised): 43 s (12×12×12 k-mesh) and 63 s (3,888 k-points) on 16 vCPUs (Intel Xeon)."]}}